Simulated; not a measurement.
{"formula": "ScPSe4", "space_group": "P-1", "property": "orbital make-up of the electronic states", "method": {"name": "r²SCAN+rVV10, with Löwdin's projections of the states", "program": "our DFT code", "known_error": "In our tests on 61 crystals, our DFT code and VASP agreed within 0.05 eV on a centre and 1 point on a share nine times in ten, but another choice of orbitals often changes a share by 10 to 60% of itself, and typically moves a centre by 0.1 eV, or by 0.3 for an early metal's d and 0.7 for a metal's p."}, "notes": ["Our DFT code projects the states on free atoms' orbitals, made orthogonal by Löwdin's method, and our own script averages over energy, so counts and shares are approximate.", "A shell's centre is the mean energy of the middle 80% of its filled states, over all its element's atoms, and its marks are the means around their 10% and 90% points. Its count includes its share of the bonds, so a formally empty shell has one too.", "Energies are from the valence-band top, and states are counted down to −17 eV. A shell may have gaps between its marks, so its centre is a mean and needn't be a level. Weight in a distant band can pull a mark far out, and the centre too.", "The shares of the highest filled and the lowest empty state are means over any states that are degenerate with them. Those within 0.3 eV can differ, since a flatter band nearby can outweigh that state.", "The rest of the states lies in shells that aren't named, such as most elements' outer s, or in no orbital, as between the atoms. Most metals' empty p shells aren't projected on, so their neighbours' counts and shares take in part of that weight.", "The d shell of Sc is wide enough to take in part of the neighbours' states, so its weight in the filled states can be too high.", "These states are calculated without spin–orbit coupling, which would split Se 4p.", "The remaining notes are on the crystal's structure and ground state.", "The gap in r²SCAN+rVV10 is typically 20 to 30% too narrow, by our tests."], "values": {"filled_shells": {"Sc 3d": {"electrons_per_atom": 1.6, "centre_eV": -2.11, "lower_mark_eV": null, "upper_mark_eV": -0.6}, "P 3p": {"electrons_per_atom": 3.0, "centre_eV": null, "lower_mark_eV": null, "upper_mark_eV": -3.7}, "Se 4p": {"electrons_per_atom": 4.5, "centre_eV": -2.39, "lower_mark_eV": -5.6, "upper_mark_eV": -0.6}}, "shares_within_0.3_eV_of_the_valence_band_top_percent": {"Se 4p": 89, "Sc 3d": 7, "P 3p": 1, "the rest": 3}, "shares_within_0.3_eV_of_the_conduction_band_bottom_percent": {"Sc 3d": 43, "Se 4p": 32, "P 3p": 1, "the rest": 24}, "shares_of_the_highest_filled_state_percent": {"Se 4p": 88, "Sc 3d": 9, "the rest": 3}, "shares_of_the_lowest_empty_state_percent": {"Sc 3d": 41, "Se 4p": 32, "P 3p": 1, "the rest": 27}}, "structure": {"cell": {"a": 6.527, "b": 6.796, "c": 6.942, "alpha": 84.5, "beta": 88.75, "gamma": 80.76}, "sites": [["Sc", "2i", 0.2047, 0.1929, 0.0652], ["P", "2i", 0.3113, 0.7704, 0.8079], ["Se", "2i", 0.0732, 0.0416, 0.7411], ["Se", "2i", 0.1122, 0.54, 0.7774], ["Se", "2i", 0.4127, 0.2597, 0.3739], ["Se", "2i", 0.4082, 0.7809, 0.1107]], "relaxed_in": "r²SCAN+rVV10", "starting_structure": "a calculated one from the Alexandria database"}, "ground_state": {"method": "r²SCAN+rVV10", "program": "our DFT code", "energy_above_hull_meV_per_atom": 0, "magnetic_order": "none"}, "notes_on_the_results": {"notes": ["Part of P 3p lies far down, among the s bands, which pull its lower mark down to −13.1 eV, and can pull its centre too, which comes out at −6.72 eV, so neither is given as a value.", "Part of Sc 3d lies far down, among the s bands, which pull its lower mark down to −8.5 eV, so that isn't given as a value."]}, "run_times": {"this_property": ["Our DFT code, r²SCAN+rVV10 single point with density of states (12 atoms, 4×4×4 k-mesh, 648-point k-mesh for the density of states): 52 s on 16 vCPUs (AMD EPYC)."]}}